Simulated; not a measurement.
{"formula": "K2ZrH6", "space_group": "Ama2", "property": "electric field gradients and quadrupole couplings", "method": {"name": "r²SCAN", "program": "dft", "known_error": "In our tests on 74 crystals, 83 quadrupole couplings of various elements lay typically 10% from the measured ones, and within 25% four times in five, though small ones can be far off."}, "notes": ["The gradients are for atoms at rest. Vzz is the tensor's principal value of largest size. A coupling is the size of eQVzz/h, for the isotope's tabulated quadrupole moment Q (Stone, IAEA, INDC(NDS)-0833, 2021). A site's number counts its element's sites in the structure's order.", "Our tests had no ²H.", "The remaining notes are on the crystal's structure and ground state.", "The gap in r²SCAN is typically 20 to 30% too narrow, by our tests."], "caution": "Some of these results are doubtful; see the notes after them.", "values": {"sites": {"K": {"Vzz_1e21_V_per_m2": 3.4, "asymmetry": 0.54, "Vzz_axis": "at 71° to the line to its nearest atom, an H", "isotope": "39K", "quadrupole_coupling_size_MHz": 4.96, "highest_NQR_line_MHz": 2.6}, "Zr": {"Vzz_1e21_V_per_m2": 5.69, "asymmetry": 0.62, "isotope": "91Zr", "quadrupole_coupling_size_MHz": 24.2, "highest_NQR_line_MHz": 6.83}, "H1": {"Vzz_1e21_V_per_m2": -0.35, "asymmetry": 0.45, "isotope": "2H", "quadrupole_coupling_size_MHz": 0.024, "highest_NQR_line_MHz": 0.021}, "H2": {"Vzz_1e21_V_per_m2": 0.55, "asymmetry": 0.01, "isotope": "2H", "quadrupole_coupling_size_MHz": 0.038, "highest_NQR_line_MHz": 0.028}, "H3": {"Vzz_1e21_V_per_m2": 0.48, "asymmetry": 0.04, "isotope": "2H", "quadrupole_coupling_size_MHz": 0.033, "highest_NQR_line_MHz": 0.025}, "H4": {"Vzz_1e21_V_per_m2": 0.52, "asymmetry": 0.03, "isotope": "2H", "quadrupole_coupling_size_MHz": 0.036, "highest_NQR_line_MHz": 0.027}, "H5": {"Vzz_1e21_V_per_m2": 0.49, "asymmetry": 0.93, "isotope": "2H", "quadrupole_coupling_size_MHz": 0.034, "highest_NQR_line_MHz": 0.033}}}, "structure": {"cell": {"a": 6.399, "b": 11.488, "c": 6.448}, "sites": [["K", "8c", 0.0034, 0.163, 0], ["Zr", "4b", 0.25, 0.4611, 0.0308], ["H", "4a", 0, 0, 0.3154], ["H", "4b", 0.25, 0.3155, 0.1827], ["H", "4b", 0.25, 0.3284, 0.8329], ["H", "4b", 0.25, 0.4866, 0.3325], ["H", "8c", 0.0518, 0.0941, 0.5938]], "relaxed_in": "r²SCAN", "starting_structure": "a guess, made by putting other elements into another crystal's structure, and relaxing or resizing it with learned potentials"}, "ground_state": {"method": "r²SCAN", "program": "dft", "energy_above_hull_meV_per_atom": 9, "magnetic_order": "none"}, "notes_on_the_results": {"notes": ["Where the asymmetry is near 1, Vzz's sign and axis say little.", "The remaining notes are on the crystal's structure and ground state.", "The crystal's relaxation began in space group Cc with 18 atoms in the primitive cell, and ended within 0.03 Å of the higher symmetry of space group Ama2.", "The crystal lies 9 meV per atom above another structure of this formula, one from our own calculations in space group P-62m."]}, "run_times": {"this_property": ["r²SCAN single point with electric field gradients (18 atoms, 180 k-points): 23 s on 4 vCPUs (Intel Xeon)."]}}